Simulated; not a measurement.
{"formula": "CsLiSO3·2H2O", "space_group": "Cm", "property": "piezoelectric response", "method": {"name": "r²SCAN, from the Berry phases and stresses of strained cells, the Born charges and the vibrations at Γ, at 0 K", "program": "dft", "known_error": "In our tests of r²SCAN on three crystals like wurtzite, d₃₃ was 2 to 20% from the measured one, and a soft crystal's coefficients, or those whose electrons' and atoms' parts largely cancel, can be much further off."}, "notes": ["The H nuclei's zero-point motion is left out, and can change the response greatly where a hydrogen bond is short or a group of atoms turns easily.", "The coefficients are the independent ones of one domain, in Voigt's notation, with x along a and y in the plane of a and b. e is for a held strain, and d for a free crystal. Both change sign in the inverted crystal.", "The remaining notes are on the crystal's structure and ground state.", "The gap in r²SCAN is typically 20 to 30% too narrow, by our tests."], "caution": "Some of these results are doubtful; see the notes after them.", "structure": {"cell": {"a": 11.914, "b": 5.655, "c": 4.766, "beta": 108.67}, "sites": [["Cs", "2a", 0, 0, 0], ["Li", "2a", 0.3216, 0, 0.3788], ["H", "2a", 0.5413, 0, 0.4515], ["H", "2a", 0.5417, 0, 0.7859], ["H", "4b", 0.2363, 0.1347, 0.7816], ["S", "2a", 0.7405, 0, 0.2804], ["O", "2a", 0.2247, 0, 0.6454], ["O", "2a", 0.4903, 0, 0.5781], ["O", "2a", 0.6044, 0, 0.1691], ["O", "4b", 0.2763, 0.2841, 0.1341]], "relaxed_in": "r²SCAN", "starting_structure": "a measured one from the Crystallography Open Database"}, "values": {"largest_longitudinal_e_C_per_m2": 0.34, "largest_longitudinal_d_pC_per_N": null, "largest_shear_d_pC_per_N": null, "size_of_hydrostatic_d_pC_per_N": 5.6, "largest_longitudinal_g_mV_m_per_N": null, "largest_thickness_coupling_k2_percent": 5.9, "largest_shear_thickness_coupling_k2_percent": 11.0, "largest_clamped_film_e31f_C_per_m2": 0.39, "largest_harvesting_figure_GPa": 3.0, "e_C_per_m2": {"e11": -0.26, "e12": -0.02, "e13": -0.1, "e15": 0.03, "e24": -0.08, "e26": 0.15, "e31": 0.31, "e32": -0.1, "e33": -0.2, "e35": -0.04}, "d_pC_per_N": null, "elastic_constants_GPa": {"C11": 43.5, "C12": 11.7, "C13": 16.4, "C22": 70.8, "C23": 17.7, "C33": 39.0, "C44": 6.9, "C55": 8.2, "C66": 5.8, "C15": 0.5, "C25": -1.4, "C35": -0.3, "C46": 1.8}}, "ground_state": {"method": "r²SCAN", "program": "dft", "energy_above_hull_meV_per_atom": 45, "magnetic_order": "none"}, "notes_on_the_results": {"notes": ["The longitudinal e is largest in size along (x, y, z) = (−0.94, 0.00, 0.35), at +0.34 C/m². Of that, −0.07 comes from the electrons with the atoms held, and +0.41 from the atoms' shifts, to which the vibration at 84 cm⁻¹ (50% O and 41% Cs, by kinetic energy) gives +0.30.", "A plate's most nearly longitudinal thickness vibration has a coupling k² of up to 5.9%, with the plate's normal along (x, y, z) = (−0.91, 0.00, 0.42). Along it, the static permittivity with the cell held is 5.5, and the stiffness against stretching is 40 GPa. A shear thickness vibration's k² is up to 11.0%, with the normal along b. Its motion is along (x, y, z) = (0.80, 0.00, −0.60), with an e of 0.17 C/m² in size and a stiffness at zero field of 4.5 GPa. The static permittivity along that normal is 5.7.", "In a film that its substrate holds in the plane, the transverse coefficient e₃₁,f, which is the charge on its faces for a stretch in the plane, is up to 0.39 C/m² in size, with the film's normal along (x, y, z) = (−0.01, 0.00, 1.00). With that normal, e₃₁,f is +0.39 C/m² for a stretch along (x, y, z) = (1.00, 0.00, 0.01), against −0.02 for one across that. Of the +0.39, +0.02 comes from the electrons with the atoms held, and +0.37 from the atoms' shifts, to which the vibration at 55 cm⁻¹ (48% Cs, 34% O and 14% S, by kinetic energy) gives +0.30. The harvesting figure e₃₁,f²/ε is up to 3.0 GPa, with the normal along (x, y, z) = (−0.01, 0.00, 1.00), where the film's relative permittivity is 5.9.", "The strain coefficients d are too unsure to count one by one, since together they would change by more than a quarter with C₁₁, C₂₂, … C₆₆ each 1 GPa stiffer and the vibrations stiffer by their likely error. Most of that change comes from the elastic constants. So stiffened, the largest longitudinal d would be 9.2 pC/N, a plate's largest voltage coefficient g would be 178 mV m/N and the largest shear coefficient would be 24.3 pC/N. The hydrostatic coefficient, which is the polarisation that an equal pressure on all sides gives, is less sensitive, and is 5.6 pC/N in size.", "Those oversensitive figures came out as follows: the largest longitudinal d 13.5 pC/N, a plate's largest g 239.8 mV m/N and the largest shear coefficient 37.5 pC/N."]}, "run_times": {"this_property": ["r²SCAN DFPT Γ-point phonons, permittivity and Born charges with their ground state (12 atoms, 60 k-points, further k-points of its own for the field's response): 18 s on 16 vCPUs (AMD EPYC).", "r²SCAN single point with Berry-phase polarisation, 9 runs (12 atoms, 150 k-points): 12 to 19 s each on 4 vCPUs (AMD EPYC), summing to 2.3 min.", "Together these used 14 vCPU-minutes."]}}